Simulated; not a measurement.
{"material": "amorphous SiO₂/largely crystalline HfO₂ with an oxide layer of 75% Ta and 25% Mo", "family": "dipole layers between amorphous silica and largely crystalline hafnia", "design": {"dopant": "Mo", "codopant": "Ta", "share": 75}, "added_cations_1e14_per_cm2": {"Mo": 1.81, "Ta": 5.44}, "method": "Learned potentials made this structure. NEP89 quenched the two films, and PET-MAD relaxed them, and then, with every mass set to 25 u, melted the middle of the stack at 5000 K, held it at 3200 K for 4.5 ps, cooled it to 1400 K in 9 ps and then to 100 K, and relaxed it. r²SCAN at 500 eV (PAW, Γ point, dipole correction) then relaxed it for up to 12 steps, towards 0.12 eV/Å. Atoms tagged 0 stayed where the potentials put them, and those tagged 2 moved as one body. The undoped stacks' and crystalline oxides' values were calculated beforehand in the DFT code, with the same PAW files. A threshold shift is the vacuum step of a blank, which is the same stack with a layer of HfO₂, less this stack's.", "check_against_measurements": "This method missed its check: for six elements, differences between mean shifts were 0.32 V off, where 0.25 was allowed and predicting no change gives 0.44. That supports a large change's direction, and not its size. The other quantities are unchecked. No measured shift was compared for Mo.", "limits": "There is no silicon channel, gate metal or fixed charge, and the layer was put at the interface by hand. The potentials have no explicit long-range electrostatics. PET-MAD's energies favour large dipoles more than r²SCAN's do, so it probably exaggerates differences between layers. The slab's free faces can set its gap. The melt's height is fixed by an assumed volume for each oxide, which the added thickness mostly repeats.", "note": "This is one small glass. Its step scatters from glass to glass by 0.6 to 1.2 V, depending on the layer, so only the mean of many is a prediction. A state's shares are as the DFT code divides it among the atoms, and another division would give other shares.", "zero_of_the_shifts": "The blank only adds HfO₂ to HfO₂, which should shift nothing, yet its vacuum step lies 0.26 ± 0.05 V from that of the stack with no layer, for an unknown cause. So the zero of these shifts is unsure by about that much, and those from the blank were mostly more negative than the measured ones.", "threshold_shift_of_all_cells_V": {"mean": -0.332, "standard_error": 0.071, "cells": 123, "mean_from_the_stack_with_no_layer": -0.061}, "left_out_of_the_mean_because": "the gap was under 0.2 eV", "r2SCAN": {"vacuum_step_hafnia_less_silica_eV": -3.629, "slab_gap_eV": 0.029, "highest_filled_state_shares": {"Si": 0.04, "O": 0.95, "Hf": 0.0, "Mo": 0.0, "Ta": 0.0}, "lowest_empty_state_shares": {"Si": 0.01, "O": 0.39, "Hf": 0.04, "Mo": 0.44, "Ta": 0.13}, "threshold_shift_V": 1.763, "largest_force_left_eV_per_angstrom": 0.337, "dopants": {"Mo": {"effective_coordination_number": 3.92, "oxygen_bond_angstrom": 1.791, "share_of_its_oxygens_on_Si": 0.11, "share_of_its_oxygens_on_Hf": 0.44}, "Ta": {"effective_coordination_number": 4.86, "oxygen_bond_angstrom": 1.923, "share_of_its_oxygens_on_Si": 0.25, "share_of_its_oxygens_on_Hf": 0.64}}, "Si_O_Si_bridges": 42, "oxygens_on_one_Si": 12, "O_O_bonds": 0}, "structure_from_the_learned_potentials": {"cell_angstrom": [10.5, 10.5, 30.0], "elements": "Si O O O O Si O Si O O O O O O O O Si O O O O Si Si O Si Si Si Si O O O O O O O O O Si O O O Si Si O O O Si O Si Si Si Si O O Si O O O O O O O Si Si O O Si Si O Si O O O O O O O Hf O O O O O O Hf Hf Hf Hf Hf Hf Hf O O Hf Hf Hf Hf Hf Hf Hf Hf Hf Hf O O O O O Hf O O O Hf O O Hf O O O O O O O O O O O O O Hf O O Hf O O O O O Hf O O O O O O Mo O Ta O O O O O O O O O O O O O O O Ta O O Ta Mo O Ta O Ta Ta", "tags": "00000110011001011111111110001000100000011011111001110100100101001111111022111212111212111222212111111221221221112122111222122212221122221112211211111111111111111111111111111", "positions_angstrom": [[9.438, 1.567, 7.282], [3.667, 6.087, 7.441], [10.252, 8.343, 5.661], [7.912, 2.169, 7.435], [0.241, 3.894, 8.563], [9.059, 6.668, 16.35], [7.084, 3.641, 12.286], [0.986, 3.529, 7.19], [6.335, 0.138, 7.196], [8.696, 5.396, 13.04], [3.127, 10.276, 11.971], [3.45, 8.221, 8.965], [4.907, 9.695, 5.304], [1.202, 1.468, 11.753], [9.073, 8.654, 8.161], [1.726, 2.625, 17.52], [0.486, 7.173, 11.36], [5.014, 3.661, 10.782], [0.508, 5.622, 10.797], [4.184, 8.057, 13.298], [1.982, 7.54, 11.838], [6.27, 7.145, 10.641], [8.606, 4.146, 12.017], [7.866, 1.798, 13.856], [10.054, 4.935, 9.61], [6.342, 1.71, 7.552], [2.511, 9.424, 8.374], [1.383, 8.343, 5.865], [0.983, 0.133, 15.939], [2.467, 2.821, 7.312], [5.47, 8.047, 7.245], [5.261, 2.635, 6.735], [9.652, 7.063, 14.934], [9.355, 0.16, 6.501], [1.267, 4.969, 6.516], [10.402, 2.577, 6.426], [9.43, 6.233, 8.901], [3.481, 10.419, 5.716], [10.253, 1.352, 8.676], [1.906, 10.232, 9.639], [5.481, 6.565, 9.362], [2.72, 5.62, 6.195], [5.679, 4.413, 12.04], [8.765, 4.344, 10.42], [5.855, 1.841, 9.09], [5.639, 8.578, 11.111], [3.14, 4.438, 13.954], [7.583, 8.795, 5.916], [6.082, 9.27, 6.381], [4.946, 2.1, 10.366], [2.659, 7.479, 13.294], [9.141, 7.708, 9.406], [2.229, 6.995, 5.431], [2.792, 1.704, 14.754], [9.071, 9.065, 6.572], [2.196, 9.582, 5.146], [0.147, 1.942, 14.292], [1.453, 8.596, 7.471], [3.56, 4.339, 5.528], [7.801, 7.567, 10.334], [3.37, 10.364, 7.357], [10.464, 8.173, 10.211], [4.518, 7.212, 8.254], [3.714, 2.834, 6.215], [1.946, 3.596, 13.224], [6.027, 5.986, 11.76], [0.75, 2.563, 12.852], [8.825, 6.918, 13.535], [3.332, 4.226, 15.596], [2.325, 0.702, 10.857], [3.368, 1.772, 10.231], [3.457, 1.497, 5.285], [0.386, 9.78, 22.827], [3.89, 2.006, 23.036], [9.105, 3.329, 21.255], [3.93, 3.389, 19.095], [4.175, 1.515, 17.014], [7.388, 0.534, 24.416], [6.321, 0.626, 17.768], [7.384, 9.78, 22.829], [5.656, 3.356, 21.064], [0.455, 1.385, 19.608], [2.028, 3.327, 20.998], [5.636, 6.941, 24.847], [7.279, 4.811, 20.745], [3.888, 0.532, 24.415], [2.408, 2.006, 19.536], [5.677, 2.277, 18.882], [2.082, 7.337, 19.272], [2.137, 8.371, 23.312], [9.137, 3.124, 23.332], [9.135, 4.498, 24.801], [2.138, 1.684, 24.851], [9.203, 7.407, 19.532], [5.637, 8.371, 23.312], [0.472, 10.104, 20.761], [3.985, 4.799, 20.633], [5.689, 8.105, 14.822], [7.892, 9.817, 17.349], [4.618, 9.981, 17.58], [3.833, 9.724, 20.736], [7.386, 5.791, 24.426], [3.886, 5.791, 24.426], [6.967, 1.135, 20.204], [9.136, 6.94, 24.847], [5.635, 9.745, 24.779], [3.848, 9.14, 15.845], [2.135, 4.498, 24.8], [5.638, 3.123, 23.332], [0.355, 8.755, 19.323], [7.5, 3.297, 19.102], [2.553, 10.342, 17.656], [0.386, 5.79, 24.425], [4.303, 0.815, 19.524], [3.885, 4.531, 22.847], [0.388, 0.534, 24.415], [2.284, 0.546, 20.965], [5.743, 9.108, 21.192], [5.62, 5.902, 20.696], [0.386, 4.532, 22.845], [5.636, 4.499, 24.8], [7.387, 4.533, 22.846], [2.178, 8.526, 21.117], [0.387, 2.009, 23.036], [9.14, 9.743, 24.78], [2.136, 6.94, 24.845], [5.93, 4.07, 17.398], [3.887, 7.254, 23.03], [0.386, 7.254, 23.028], [9.137, 8.37, 23.312], [9.91, 3.704, 18.958], [2.242, 5.847, 20.726], [2.139, 3.123, 23.332], [9.138, 1.683, 24.854], [7.386, 7.254, 23.029], [7.389, 2.009, 23.037], [7.841, 5.828, 18.931], [8.851, 0.877, 18.2], [0.254, 4.77, 20.647], [5.64, 1.683, 24.854], [2.138, 9.746, 24.78], [9.086, 5.935, 21.054], [9.066, 8.634, 21.22], [3.882, 9.779, 22.827], [9.88, 3.218, 12.346], [8.994, 1.666, 15.064], [9.903, 7.537, 12.517], [1.956, 8.996, 16.082], [4.613, 4.279, 13.275], [5.775, 9.941, 13.89], [6.236, 8.888, 16.607], [9.003, 7.956, 17.344], [4.902, 6.475, 15.885], [1.68, 7.617, 17.242], [1.752, 8.335, 14.332], [5.493, 1.03, 11.505], [8.71, 10.483, 15.597], [7.613, 5.868, 16.274], [9.831, 5.393, 17.024], [7.641, 8.958, 19.226], [7.364, 7.576, 13.846], [2.668, 5.968, 13.821], [9.166, 0.59, 21.064], [9.096, 2.033, 19.647], [0.33, 6.245, 19.248], [3.881, 8.639, 19.027], [4.391, 5.098, 16.937], [2.41, 1.427, 16.39], [8.534, 2.939, 16.295], [4.951, 9.887, 12.249], [3.567, 5.882, 18.443], [8.21, 4.501, 17.551], [7.472, 9.96, 20.839]]}, "structure_after_r2SCAN": {"cell_angstrom": [10.5, 10.5, 30.0], "elements": "Si O O O O Si O Si O O O O O O O O Si O O O O Si Si O Si Si Si Si O O O O O O O O O Si O O O Si Si O O O Si O Si Si Si Si O O Si O O O O O O O Si Si O O Si Si O Si O O O O O O O Hf O O O O O O Hf Hf Hf Hf Hf Hf Hf O O Hf Hf Hf Hf Hf Hf Hf Hf Hf Hf O O O O O Hf O O O Hf O O Hf O O O O O O O O O O O O O Hf O O Hf O O O O O Hf O O O O O O Mo O Ta O O O O O O O O O O O O O O O Ta O O Ta Mo O Ta O Ta Ta", "tags": "00000110011001011111111110001000100000011011111001110100100101001111111022111212111212111222212111111221221221112122111222122212221122221112211211111111111111111111111111111", "positions_angstrom": [[9.438, 1.567, 7.282], [3.667, 6.087, 7.441], [10.252, 8.343, 5.661], [7.912, 2.169, 7.435], [0.241, 3.894, 8.563], [9.457, 6.097, 16.46], [7.304, 3.478, 12.377], [0.986, 3.529, 7.19], [6.335, 0.138, 7.196], [8.879, 5.276, 13.058], [3.239, 10.134, 12.025], [3.45, 8.221, 8.965], [4.907, 9.695, 5.304], [1.268, 1.281, 11.8], [9.073, 8.654, 8.161], [2.518, 2.104, 17.864], [0.616, 7.148, 11.392], [5.215, 3.514, 10.832], [0.623, 5.635, 10.761], [4.368, 7.823, 13.384], [2.114, 7.456, 11.944], [6.356, 7.042, 10.633], [8.825, 3.988, 12.103], [8.177, 1.388, 14.019], [10.122, 4.949, 9.608], [6.342, 1.71, 7.552], [2.511, 9.424, 8.374], [1.383, 8.343, 5.865], [1.521, -0.256, 16.239], [2.467, 2.821, 7.312], [5.47, 8.047, 7.245], [5.261, 2.635, 6.735], [9.944, 6.617, 15.041], [9.355, 0.16, 6.501], [1.267, 4.969, 6.516], [10.402, 2.577, 6.426], [9.43, 6.233, 8.901], [3.481, 10.419, 5.716], [10.253, 1.352, 8.676], [1.951, 10.186, 9.68], [5.488, 6.551, 9.368], [2.72, 5.62, 6.195], [5.916, 4.26, 12.062], [8.974, 4.235, 10.524], [5.857, 1.746, 9.089], [5.701, 8.437, 11.19], [3.38, 4.183, 13.954], [7.583, 8.795, 5.916], [6.082, 9.27, 6.381], [5.052, 1.962, 10.426], [2.852, 7.237, 13.364], [9.196, 7.718, 9.416], [2.229, 6.995, 5.431], [3.266, 1.383, 15.02], [9.071, 9.065, 6.572], [2.196, 9.582, 5.146], [0.454, 1.528, 14.363], [1.453, 8.596, 7.471], [3.56, 4.339, 5.528], [7.862, 7.548, 10.351], [3.37, 10.364, 7.357], [10.506, 8.15, 10.281], [4.518, 7.212, 8.254], [3.714, 2.834, 6.215], [2.217, 3.233, 13.34], [6.226, 5.833, 11.729], [0.924, 2.316, 12.973], [9.106, 6.735, 13.644], [3.66, 3.943, 15.577], [2.426, 0.575, 10.921], [3.462, 1.685, 10.369], [3.457, 1.497, 5.285], [1.118, 8.923, 23.095], [4.622, 1.149, 23.304], [9.698, 2.485, 21.516], [4.68, 2.606, 19.465], [4.817, 0.848, 17.134], [8.121, -0.324, 24.684], [6.942, -0.038, 18.118], [8.116, 8.922, 23.097], [6.421, 2.476, 21.372], [1.204, 0.44, 19.816], [2.79, 2.485, 21.35], [6.368, 6.083, 25.115], [8.09, 3.993, 20.971], [4.62, -0.325, 24.683], [3.114, 1.188, 19.777], [6.422, 1.492, 19.382], [2.747, 6.584, 19.366], [2.869, 7.514, 23.58], [9.87, 2.267, 23.6], [9.867, 3.641, 25.069], [2.87, 0.826, 25.119], [9.883, 6.61, 19.693], [6.369, 7.513, 23.58], [1.2, 9.249, 21.018], [4.722, 3.92, 21.014], [5.978, 7.91, 14.838], [8.467, 9.187, 17.532], [5.181, 9.412, 17.792], [4.539, 8.882, 20.976], [8.118, 4.933, 24.694], [4.618, 4.934, 24.694], [7.641, 0.321, 20.563], [9.868, 6.082, 25.115], [6.368, 8.888, 25.047], [4.252, 8.72, 16.035], [2.867, 3.641, 25.068], [6.37, 2.265, 23.6], [1.031, 7.96, 19.558], [8.227, 2.601, 19.25], [3.11, 9.833, 17.992], [1.118, 4.932, 24.693], [4.98, 0.036, 19.802], [4.617, 3.673, 23.114], [1.12, -0.324, 24.683], [3.005, -0.291, 21.237], [6.456, 8.26, 21.449], [6.347, 5.012, 20.977], [1.118, 3.674, 23.113], [6.369, 3.641, 25.068], [8.119, 3.675, 23.114], [2.896, 7.672, 21.363], [1.119, 1.152, 23.304], [9.872, 8.886, 25.048], [2.868, 6.082, 25.113], [6.418, 3.641, 17.397], [4.619, 6.397, 23.298], [1.118, 6.396, 23.296], [9.869, 7.512, 23.58], [11.027, 2.796, 19.447], [3.038, 5.02, 20.803], [2.871, 2.265, 23.6], [9.87, 0.825, 25.122], [8.119, 6.396, 23.297], [8.121, 1.151, 23.305], [8.456, 5.101, 19.15], [9.49, 0.193, 18.425], [1.088, 4.015, 20.895], [6.372, 0.826, 25.122], [2.87, 8.888, 25.048], [9.821, 5.111, 21.247], [9.763, 7.775, 21.465], [4.614, 8.922, 23.095], [10.07, 3.086, 12.598], [9.338, 1.148, 15.188], [10.129, 7.458, 12.652], [2.394, 8.535, 16.336], [4.865, 4.096, 13.304], [5.922, 9.754, 13.965], [6.731, 8.438, 16.681], [9.589, 7.315, 17.539], [5.324, 6.145, 15.77], [2.206, 7.079, 17.42], [2.046, 7.986, 14.58], [5.627, 0.868, 11.535], [9.152, 9.945, 15.771], [7.919, 5.486, 16.434], [10.102, 4.72, 17.048], [8.333, 8.241, 19.437], [7.686, 7.437, 13.971], [2.833, 5.679, 13.76], [9.903, -0.236, 21.265], [9.94, 1.277, 19.882], [1.025, 5.46, 19.434], [4.49, 7.946, 19.198], [4.9, 4.708, 16.777], [3.02, 0.928, 16.632], [8.924, 2.345, 16.529], [5.062, 9.755, 12.324], [4.057, 5.297, 18.286], [8.369, 3.939, 17.554], [8.2, 9.136, 21.091]]}, "run_times": ["melt and quench of 2 cells with the learned potential PET-MAD, 64 runs (173 atoms): 2,261 to 5,002 s each on 4 vCPUs (AMD EPYC, Intel Xeon).", "r²SCAN relaxation, 128 runs (173 atoms): 143 to 1,154 s each on 16 vCPUs (AMD EPYC, Intel Xeon).", "HSE06 single point, 4 runs (173 atoms): 465 to 1,065 s each on 16 vCPUs (AMD EPYC, Intel Xeon)."]}